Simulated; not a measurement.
{"formula": "Hg3SiS2F6", "space_group": "P-3m1", "property": "Seebeck coefficient against doping and temperature", "of": {"carriers": "holes"}, "method": {"name": "Boltzmann equation at a constant relaxation time, on HSE06's bands with spin–orbit coupling", "program": "The DFT code and BoltzTraP2 26.3.1", "known_error": "In our only tests with gaps over 1 eV in r²SCAN, on three oxides and TiCoSb, whose gaps reach 2.2 eV, it fell short of all 14 measured coefficients, typically by a third. Our tests had bands that were fitted to HSE06's levels at fewer k-points."}, "notes": ["Each mass is that of one parabolic band with as many holes and the same conductivity or Seebeck coefficient.", "The values without an axis are for grains of all orientations side by side.", "While one sign of carrier conducts, the coefficient depends on how the relaxation time changes with energy, and not on its length. The second set of values has scattering in proportion to the density of states, which in doped crystals missed measurements by more, nearly always falling short, and sometimes had the wrong sign.", "Doping only moves the Fermi level in the static crystal's bands, which is crude at 10²¹ per cm³. Phonon drag and polarons are left out, and whether the crystal can be so doped or so heated isn't calculated.", "The remaining notes are on the crystal's structure and ground state.", "The gap of a halide in r²SCAN+rVV10 is typically 25 to 35% too narrow, by our tests."], "caution": "Some of these results are doubtful; see the notes after them.", "values": {"net_doping_per_cm3": [1e+18, 1e+19, 1e+20, 1e+21], "seebeck_coefficient_microvolt_per_K": {"300 K": [690, 492, 294, 109], "600 K": [776, 577, 380, 192], "900 K": [828, 629, 432, 238]}, "seebeck_coefficient_with_scattering_by_density_of_states_microvolt_per_K": {"300 K": [670, 471, 273, 69], "600 K": [730, 532, 334, 139], "900 K": [779, 581, 382, 188]}, "seebeck_coefficient_by_axis_microvolt_per_K": {"a": {"300 K": [715, 516, 321, 158], "600 K": [832, 633, 436, 247], "900 K": [874, 676, 478, 281]}, "c": {"300 K": [681, 482, 283, 84], "600 K": [737, 539, 340, 143], "900 K": [777, 579, 381, 184]}}, "conductivity_over_relaxation_time_1e18_per_ohm_m_s": {"300 K": [0.012, 0.12, 1.2, 9.9], "600 K": [0.0085, 0.085, 0.84, 7.5], "900 K": [0.0066, 0.066, 0.66, 6.2]}, "conductivity_over_relaxation_time_by_axis_1e18_per_ohm_m_s": {"a": {"300 K": [0.005, 0.05, 0.5, 4.9], "600 K": [0.0052, 0.052, 0.52, 5.3], "900 K": [0.0052, 0.052, 0.52, 5.2]}, "c": {"300 K": [0.025, 0.25, 2.5, 20], "600 K": [0.015, 0.15, 1.5, 12], "900 K": [0.0096, 0.095, 0.94, 8.1]}}, "fermi_level_below_the_valence_band_top_eV": {"300 K": [-0.15, -0.09, -0.03, 0.05], "600 K": [-0.36, -0.24, -0.12, 0.01], "900 K": [-0.59, -0.41, -0.23, -0.04]}, "conductivity_mass_in_electron_masses": {"300 K": [2.4, 2.4, 2.4, 2.9], "600 K": [3.3, 3.3, 3.4, 3.7], "900 K": [4.2, 4.2, 4.3, 4.6]}, "seebeck_mass_in_electron_masses": {"300 K": [4.6, 4.6, 4.5, 4.0], "600 K": [4.4, 4.4, 4.4, 4.5], "900 K": [4.4, 4.4, 4.4, 4.4]}, "highest_power_factor_over_relaxation_time_1e10_W_per_m_K2_s": {"300 K": 14, "600 K": 28, "900 K": 35}, "doping_at_that_power_factor_per_cm3": {"300 K": 4e+20, "600 K": 1e+21, "900 K": 1e+21}, "seebeck_coefficient_at_that_power_factor_microvolt_per_K": {"300 K": 174, "600 K": 192, "900 K": 238}, "gap_of_these_bands_eV": 4.42}, "structure": {"cell": {"a": 7.291, "c": 4.421}, "sites": [["Hg", "3e", 0.5, 0, 0], ["Si", "1b", 0, 0, 0.5], ["S", "2d", "1/3", "2/3", 0.241], ["F", "6i", 0.1104, 0.8896, 0.282]], "relaxed_in": "r²SCAN+rVV10", "starting_structure": "a calculated one from the Materials Project"}, "ground_state": {"method": "r²SCAN+rVV10", "program": "dft", "energy_above_hull_meV_per_atom": 53, "magnetic_order": "none"}, "notes_on_the_results": {"notes": ["HSE06's levels were calculated at every k-point. A rough fit to them, from r²SCAN's bands, served only to choose the first of those k-points.", "The bands have a gap of 4.42 eV, against a gap of 3.42 eV in r²SCAN with spin–orbit coupling.", "Within 0.3 eV of their top, the valence bands have maxima at M (3 valleys), at K (2 valleys, 0.10 eV lower), at L (3 valleys, 0.10 eV lower) and at a point near k = (0, 0.45, 0.11) (6 valleys, 0.29 eV lower). Here k is in the reciprocal axes of the conventional cell. Valleys with a barrier of under 15 meV between them count as one. Where two bands cross, the interpolation can make the crossing look like a valley.", "The sums count the calculated bands' states within 1.2 eV of the band edges, with BoltzTraP2's limit on the Fermi function's argument (fd._FD_XMAX) set to 60. For the second set, our script finds the mean squared velocity at each energy in bins of 0.005 meV, on up to eight randomly shifted k-meshes.", "BoltzTraP2 interpolated the bands from 92 k-points that symmetry leaves distinct, and misses further points near the edges by about 1 meV. As a check, the sums were repeated with those further points in the interpolation, with other random shifts. That changes the given tables of Seebeck coefficients and conductivities by 2% or less, with a coefficient's size taken as at least 86 μV/K and at most 500.", "The highest power factor is sought among the dopings of 10¹⁷ to 10²¹ per cm³ that give the coefficient the carriers' own sign, and leave the Fermi level within 0.5 eV of the gap. At 600 and 900 K it is still rising at one of those limits.", "The remaining notes are on the crystal's structure and ground state.", "The crystal lies 53 meV per atom above another structure of this formula, one from Alexandria in space group C2/m."]}, "run_times": {"this_property": ["r²SCAN single point, 2 runs (12 atoms): 7 s (60 k-points) and 8 s (243 k-points) on 4 vCPUs (AMD EPYC).", "r²SCAN single point with band energies, 2 runs (12 atoms, 60 k-points): 7 s (bands at 14 k-points) and 11 s (bands at 45 k-points) on 4 vCPUs (AMD EPYC).", "r²SCAN+SOC single point with band energies, 5 runs (12 atoms, 60 k-points): from 8 s (bands at 10 k-points) to 32 s (bands at 107 k-points) on 16 vCPUs (AMD EPYC), summing to 85 s.", "r²SCAN+SOC single point with band energies (12 atoms, 60 k-points, bands at 3 k-points): 15 s on 4 vCPUs (AMD EPYC).", "Gaussian-process model of a hybrid's correction to the bands, 5 runs: 2 to 3 s each on 4 vCPUs (AMD EPYC), summing to 12 s.", "HSE06+SOC single point with band energies, 5 runs (12 atoms, 36 k-points, light settings): from 1.7 min (bands at 9 k-points) to 2.3 min (bands at 12 k-points) on 16 vCPUs (AMD EPYC), summing to 9.9 min.", "HSE06+SOC single point with band energies, 3 runs (12 atoms, 36 k-points, light settings): from 14 min to 15 min (both of those: bands at 66 k-points) on 16 vCPUs (Intel Xeon), summing to 43 min.", "BoltzTraP2, band interpolation and Boltzmann transport, 2 runs (12 atoms, 12 bands): 30 s (132 irreducible k-points) and 36 s (92 irreducible k-points) on 4 vCPUs (AMD EPYC).", "BoltzTraP2, band interpolation and search for valleys (12 atoms, 12 bands, 92 irreducible k-points): 3 s on 4 vCPUs (AMD EPYC).", "Together these used 15 vCPU-hours."]}}